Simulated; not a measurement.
{"formula": "Ag5AuZn4", "space_group": "C2/m", "property": "electric field gradients and quadrupole couplings", "method": {"name": "r²SCAN", "program": "dft", "known_error": "These runs use's own PAW data, which differ from the ground state's."}, "notes": ["The gradients are for atoms at rest. Vzz is the tensor's principal value of largest size. A coupling is the size of eQVzz/h, for the isotope's tabulated quadrupole moment Q (Stone, IAEA, INDC(NDS)-0833, 2021). A site's number counts its element's sites in the structure's order.", "Spin–orbit coupling is left out, which can move the gradients at and beside Au. In our tests it moved some heavy elements' by next to nothing, and Bi's in Bi₂Se₃ by over half."], "caution": "Some of these results are doubtful; see the notes after them.", "structure": {"cell": {"a": 13.986, "b": 2.897, "c": 8.33, "beta": 98.9}, "sites": [["Ag", "2a", 0, 0, 0], ["Ag", "4i", 0.3139, 0, 0.9107], ["Ag", "4i", 0.3479, 0, 0.2678], ["Au", "2c", 0, 0, 0.5], ["Zn", "4i", 0.1845, 0, 0.4155], ["Zn", "4i", 0.458, 0, 0.7389]], "relaxed_in": "r²SCAN", "starting_structure": "a calculated one from the Alexandria database"}, "values": {"sites": {"Ag1": {"Vzz_1e21_V_per_m2": -8.58, "asymmetry": 0.9}, "Ag2": {"Vzz_1e21_V_per_m2": -3.26, "asymmetry": 0.82}, "Ag3": {"Vzz_1e21_V_per_m2": -3.98, "asymmetry": 0.8}, "Au": {"Vzz_1e21_V_per_m2": 11.6, "asymmetry": 0.45, "Vzz_axis": "at 86° to its shortest bond (to Zn)", "isotope": "197Au", "quadrupole_coupling_size_MHz": 153, "highest_NQR_line_MHz": 79.0}, "Zn1": {"Vzz_1e21_V_per_m2": -3.22, "asymmetry": 0.63, "isotope": "67Zn", "quadrupole_coupling_size_MHz": 9.51, "highest_NQR_line_MHz": 2.68}, "Zn2": {"Vzz_1e21_V_per_m2": -4.51, "asymmetry": 0.55, "isotope": "67Zn", "quadrupole_coupling_size_MHz": 13.3, "highest_NQR_line_MHz": 3.79}}}, "ground_state": {"method": "r²SCAN", "program": "dft", "energy_above_hull_meV_per_atom": 88, "magnetic_order": "none"}, "notes_on_the_results": {"notes": ["By Löwdin's projections in the DFT code, Au's d orbitals hold 9.78 electrons, and dxy + dx²−y² − (dxz + dyz)/2 − dz² is −0.03, with z along the axis of Vzz. These counts move charge from anions to cations, so they compare only between sites with like neighbours, and to about 0.03 electron. A positive imbalance makes Vzz more positive, but uneven p orbitals, which aren't counted, often outweigh it.", "The gradient at Au is less sure than the known error says. Those of linear gold(I) were 11 to 38% too small, and those of square-planar gold(III) up to 1.9 mm/s off, most of all where the measured one is near zero.", "At Ag1, Ag2, Ag3, Zn1 and Zn2, a coarser mesh of k-points may change the gradient by up to a quarter, or by 0.04 × 10²¹ V/m² where it is small.", "Where the asymmetry is near 1, Vzz's sign and axis say little."]}, "run_times": {"this_property": ["r²SCAN single point with electric field gradients (10 atoms, 2,560 k-points): 83 s on 16 vCPUs (Intel Xeon).", "r²SCAN single point with electric field gradients on a coarser k-mesh as a check (10 atoms, 1,344 k-points): 37 s on 16 vCPUs (Intel Xeon).", "r²SCAN single point (10 atoms, 540 k-points): 18 s on 16 vCPUs (AMD EPYC).", "Together these used 37 vCPU-minutes."]}}